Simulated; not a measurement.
{"formula": "CaLaGa3S7", "space_group": "P2_1", "property": "lattice thermal conductivity", "of": {"temperature_K": 300}, "method": {"name": "the phonons' Boltzmann equation with three-phonon, four-phonon and isotope scattering, and wave-like tunnelling between branches, on forces from r²SCAN", "program": "The DFT code, phono3py 4.13 and FourPhonon 1.3, with our own scripts for the force constants", "known_error": "Our test against measurement left out runs that failed such a check."}, "notes": ["The crystal is taken as perfectly ordered, and any mixing of its elements on one kind of site, as in a solid solution, would usually lower the conductivity, and greatly if their masses differ widely.", "An element's sites are numbered in the order in which the structure lists them.", "Wavevectors q are in the reciprocal axes of the conventional cell.", "The remaining notes are on the crystal's structure and ground state.", "The gap in r²SCAN is typically 20 to 30% too narrow, by our tests."], "caution": "Some of these results are doubtful; see the notes after them.", "structure": {"cell": {"a": 6.238, "b": 9.572, "c": 9.63, "beta": 88.98}, "sites": [["Ca", "2a", 0.0386, 0, 0.4218], ["La", "2a", -0.0022, 0.2984, 0.1021], ["Ga", "2a", 0.4534, 0.4969, 0.8986], ["Ga", "2a", 0.4632, 0.7924, 0.5996], ["Ga", "2a", 0.5077, 0.1473, 0.7578], ["S", "2a", 0.184, 0.292, 0.3908], ["S", "2a", 0.1927, 0.0032, 0.1079], ["S", "2a", 0.276, 0.9823, 0.683], ["S", "2a", 0.2497, 0.5739, 0.0856], ["S", "2a", 0.2729, 0.2959, 0.8565], ["S", "2a", 0.2773, 0.7439, 0.4042], ["S", "2a", 0.2954, 0.623, 0.7284]], "relaxed_in": "r²SCAN", "starting_structure": "a calculated one from the Materials Project"}, "values": {"conductivity_W_per_m_K": null}, "ground_state": {"method": "r²SCAN", "program": "dft", "energy_above_hull_meV_per_atom": 13, "magnetic_order": "none"}, "notes_on_the_results": {"notes": ["The conductivity isn't settled, since the mesh of phonons is too coarse for it.", "The solution itself came to 0.71 W/(m K), as a mean over directions. That and the figures below may be far off, and count as no values. The force constants were fitted to the forces in 142 randomly displaced supercells, with Born charges found by perturbation theory with r²SCAN.", "By direction, the solution came to 0.70 W/(m K) along a, 0.75 along b and 0.67 along c. These values by direction aren't settled, since the mesh of phonons is too coarse for them.", "The heat capacity is 1.56 MJ/(m³ K). In displacements as large as classical thermal motion's, the cubic forces are 18% of the harmonic ones. The strongest bonds set that figure, which says little of a loosely held atom. Over all the modes, most of which carry little heat, the phonons' widths are on average 6.6% of their frequencies. Four-phonon collisions make 25% of the scattering of those that carry the heat.", "Half of the heat is carried by phonons below 30 cm⁻¹, and nine tenths below 160, in a spectrum that reaches 434 and whose widest gap runs from 251 to 293. Half is carried by free paths of over 22 nm, in modes that hold 0.16% of the heat capacity. Half is carried by phonons that are faster than 2.6 km/s, and half by those that live longer than 6.5 ps. These medians follow whichever modes still carry the heat, so more scattering can raise them.", "By frequency, in steps of 25 cm⁻¹ from zero, the shares of the heat are 30, 43, 7, 4, 3, 3, 1, 2, 1 and 1%, with 5% above 250. By branch, counted from the lowest at each wavevector, the first 6 carry 11, 40, 20, 3, 1 and 1%, and the other 66 together 23%.", "These are the 8 modes with the largest shares of the heat on this mesh of 225 wavevectors, each with its number of equivalent wavevectors, its frequency, speed and lifetime, and their joint share: branch 2 at q = (0, 1/5, 0), ×2, 20 cm⁻¹, 2.8 km/s, 46 ps, 11.8%; branch 3 at q = (1/9, 0, 0), ×2, 30 cm⁻¹, 4.8 km/s, 13 ps, 8.0%; branch 2 at q = (1/9, 1/5, 0), ×4, 26 cm⁻¹, 2.8 km/s, 16 ps, 6.6%; branch 3 at q = (0, 1/5, 0), ×2, 34 cm⁻¹, 4.5 km/s, 7.9 ps, 5.3%; branch 2 at q = (0, 0, 1/5), ×2, 19 cm⁻¹, 2.7 km/s, 21 ps, 5.0%; branch 2 at q = (1/9, 0, 0), ×2, 14 cm⁻¹, 2.4 km/s, 24 ps, 3.6%; branch 3 at q = (0, 0, 1/5), ×2, 34 cm⁻¹, 4.4 km/s, 5.1 ps, 3.2%; branch 2 at q = (1/9, 1/5, −1/5), ×4, 32 cm⁻¹, 2.7 km/s, 9.3 ps, 3.2%. The modes nearest Γ also stand for the longer waves that the mesh misses, so their shares, and those of the lowest frequencies, depend on the mesh. The four-phonon rates are sampled at random, so the lifetime and share of a mode that is scattered mostly that way can be far off.", "It would be 22% higher without four-phonon scattering, the same with one isotope of each element, and the same by relaxation times, which treat every collision as resisting the flow. Tunnelling between modes gives 46% of it, or 0.32 W/(m K), which is left out of the shares of the heat above. Our own correction for the longest sound waves, which phono3py's mesh samples poorly, gives 13% of the conductivity. In grains of 100 nm, whose walls scatter every phonon, it is 0.61 W/(m K), or 86% as much. That includes 0.32 W/(m K) of tunnelling, which was calculated again with the walls' scattering added to the modes' widths. Of the heat in those grains, tunnelling aside, half is carried below 34 cm⁻¹ and nine tenths below 197, and the lowest three branches carry 62%. Tunnelling isn't calculated again for the mean values without four-phonon scattering and with one isotope of each element, but is held at 0.32 W/(m K).", "By the fitted force constants, the lowest optical mode at Γ is 48 cm⁻¹, with 47% of its kinetic energy on Ca and 42% on S (25% on S6); and the lowest mode of the waves that double the cell, at q = (0, 0, 1/2), is 31 cm⁻¹, moving the atoms mostly along a, with 39% of its kinetic energy on S (15% on S5), 30% on La and 27% on Ga (14% on Ga1 and 12% on Ga3). Under 40 cm⁻¹ the fit can be off by tens of cm⁻¹, and can hide a weak instability. A mode can be low because its atoms are heavy, so these shares needn't show which atom is held most loosely.", "At 300 K its phonons are strongly damped. Heat then also shifts their frequencies, which is left out, and can change the value by a third or more.", "A separate calculation of its harmonic spectrum, by frozen waves, found no imaginary mode at its own wavevectors."]}, "run_times": {"this_property": ["Drawing of randomly displaced supercells: 3 s on 4 vCPUs (AMD EPYC).", "r²SCAN single point, 146 runs: from 7 s (72 atoms, 4 k-points) to 79 s (120 atoms, 4 k-points) on 16 vCPUs, summing to 75 min.", "r²SCAN DFPT permittivity and Born charges with their ground state (24 atoms, 24 k-points, further k-points of its own for the field's response): 40 s on 16 vCPUs (AMD EPYC).", "phono3py and FourPhonon, phonon Boltzmann transport with three-phonon scattering and randomly sampled four-phonon processes, after a fit of force constants to given forces (24 atoms, 225 three-phonon q-points): 15 min on 16 vCPUs (Intel Xeon).", "Together these used 24 vCPU-hours."]}}